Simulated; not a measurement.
{"formula": "TiAl3", "space_group": "I4/mmm", "property": "relaxed structure and ground state", "method": {"name": "vdW-DF3-opt2", "program": "VASP 6.6.1", "in_general": "The crystal is relaxed with density functional theory in VASP, a plane-wave PAW code, using vdW-DF3-opt2, a nonlocal van der Waals functional, with spin. DFT starts from a learned potential's guess (PET-MAD or PET-OMat) where that lies near the starting structure, and from the starting structure too where the guess goes far. A few collinear magnetic orders are tried wherever a moment survives, and the relaxation keeps the starting symmetry unless such an order lowers it. All this is at 0 K, for perfectly ordered crystals, without zero-point energy, spin–orbit coupling or a Hubbard U. VASP gives the energies, forces and stresses, and our own optimiser moves the atoms and the cell, with the stress corrected for the finite cutoff."}, "values": {"volume_Å3_per_atom": 15.72, "density_g_per_cm3": 3.4, "formation_energy_eV_per_atom": -0.403, "band_gap_eV": 0.0, "magnetic_order": "none"}, "structure": {"cell": {"a": 3.826, "c": 8.591}, "sites": [["Ti", "2a", 0, 0, 0], ["Al", "2b", 0, 0, 0.5], ["Al", "4d", 0, 0.5, 0.25]], "relaxed_in": "vdW-DF3-opt2", "starting_structure": "a calculated one from the Materials Project", "before_relaxation": {"space_group": "I4/mmm", "cell": {"a": 3.822, "c": 8.561}, "sites": [["Ti", "2a", 0, 0, 0], ["Al", "2b", 0, 0, 0.5], ["Al", "4d", 0, 0.5, 0.25]]}}, "notes_on_the_results": {"notes": ["Relaxed TiAl₃: space group I4/mmm, 4 atoms in the primitive cell, 15.72 Å³ per atom, 3.40 g/cm³", "Neighbours: Ti has 12 Al (4 at 2.71 and 8 at 2.88 Å) [cuboctahedron]. Al1 has 4 Ti at 2.71 Å and 8 Al at 2.88 Å [cuboctahedron]. Al2 has 8 Al (4 at 2.71 and 4 at 2.88 Å) and 4 Ti at 2.88 Å [cuboctahedron]. The shortest Ti–Ti distance is 3.83 Å.", "Formation energy: −0.403 eV per atom, from ω-Ti (space group P6/mmm; vdW-DF3-opt2 puts this form 12 meV per atom lower than hcp Ti) and fcc Al (space group Fm-3m).", "Magnetism: no moments survive from a start with parallel spins.", "Band gap (vdW-DF3-opt2): none, so it is a metal. The density of states at the Fermi level, averaged over about 0.1 eV, is 0.44 per eV per atom."]}, "run_times": {"this_calculation": ["VASP, vdW-DF3-opt2 single point (4 atoms, 75 k-points, spin-polarised, light settings): 16 s on 16 vCPUs (Intel Xeon).", "The learned potential PET-OMat, finite-difference Hessian to precondition DFT's relaxation, 2 runs (4 atoms): 7 to 8 s each on 4 vCPUs (AMD EPYC).", "VASP, vdW-DF3-opt2 relaxation, 2 runs (4 atoms, 3 steps): 46 s (400 k-points) and 1.8 min (2,025 k-points) on 16 vCPUs (Intel Xeon).", "VASP, vdW-DF3-opt2 single point with band energies (4 atoms, 800 k-points, bands at 153 k-points): 48 s on 16 vCPUs (Intel Xeon).", "Together these used 59 vCPU-minutes."]}}